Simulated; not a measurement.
{"formula": "HgCdO2", "space_group": "C2/m", "property": "a calculation that gave no result", "of": {"calculation": "the vibrations' shifts with pressure"}, "method": {"name": "the vibrations' shifts with pressure, for the crystal as relaxed in r²SCAN", "program": "dft"}, "notes": ["The remaining notes are on the crystal's structure and ground state.", "The gap of an oxide of Zn, Cd, In or tetravalent Sn in r²SCAN is often half the real one."], "structure": {"cell": {"a": 6.043, "b": 3.476, "c": 6.297, "beta": 101.27}, "sites": [["Hg", "2a", 0, 0, 0], ["Cd", "2d", 0, 0.5, 0.5], ["O", "4i", 0.129, 0, 0.3139]], "relaxed_in": "r²SCAN", "starting_structure": "a calculated one from the Materials Project"}, "ground_state": {"method": "r²SCAN", "program": "dft", "energy_above_hull_meV_per_atom": 0, "magnetic_order": "none"}, "notes_on_the_results": {"notes": ["No shifts with pressure are given, since the cell has a strain that costs next to nothing."]}, "run_times": {"this_calculation": ["r²SCAN relaxation in a fixed cell, 5 runs (4 atoms, 576 k-points): from 11 s (2 steps) to 25 s (5 steps) on 4 vCPUs (AMD EPYC), summing to 89 s."]}}